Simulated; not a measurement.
{"formula": "CePtIn", "space_group": "P-62m", "property": "magnetic ordering temperature, exchange couplings and magnons", "method": {"name": "r²SCAN linear response, with a classical Monte Carlo", "program": "The DFT code and UppASD 6.0.2"}, "notes": ["The spins are turned slightly, with all the electrons free to relax, and the energy is mapped on E = −Σ J e·e over pairs of unit vectors, so a positive J favours parallel spins.", "The response is on a k-mesh of 588 points, with 102 empty bands and a smearing of 0.1 eV.", "The Curie–Weiss temperature is much rougher than an ordering temperature, and can have the wrong sign where couplings compete.", "The remaining notes are on the crystal's structure and ground state.", "r²SCAN leaves the 4f electron of trivalent Ce at the Fermi level, which can make an insulator a metal. A partly filled 4f shell has several states in r²SCAN, and a calculation can end in one that is up to 0.1 eV per atom above the lowest.", "r²SCAN can give a metal moments that are too large, or that the real one lacks, and can choose the wrong order."], "caution": "Some of these results are doubtful; see the notes after them.", "structure": {"cell": {"a": 7.715, "c": 4.045}, "sites": [["Ce", "3f", 0.4131, 0, 0], ["Pt", "1a", 0, 0, 0], ["Pt", "2d", "1/3", "2/3", 0.5], ["In", "3g", 0.7497, 0, 0.5]], "relaxed_in": "r²SCAN", "starting_structure": "a calculated one from the Materials Project"}, "values": {"curie_temperature_K": null}, "measured": ["Measurements find no magnetic order, down to 0.05 K (quoted by Ragel et al., Journal of Physics: Condensed Matter, 2009)."], "ground_state": {"method": "r²SCAN", "program": "dft", "energy_above_hull_meV_per_atom": 0, "magnetic_order": "ferromagnetic", "kind_of_order_is_decided_in_this_method": false}, "notes_on_the_results": {"notes": ["Because of the f moments of Ce, none of the figures below is given as a value.", "In this calculation it is a metal. Its spins are Ce 0.99 μB, with what they induce around them. Spin–orbit coupling is left out, and the functional describes the f moments of Ce badly, so what follows may be far from the truth.", "The chief couplings in meV, each with the first atom's number of such neighbours: Ce–Ce +0.49 (4 at 4.03 Å), −0.57 (2 at 4.04 Å), −0.13 (2 at 5.52 Å), +0.17 (8 at 5.71 Å), −0.11 (4 at 6.84 Å), +0.19 (2 at 7.72 Å), −0.04 (4 at 7.72 Å). They are chosen by strength, number and nearness, and the strongest left out is Ce–Ce +0.14 (4 at 9.79 Å).", "All of one atom's couplings add up to: Ce +1.52 meV. The model fades them out between 7 and 14 Å, and each sum is of the faded ones, though the chief couplings are given whole.", "Cooled in UppASD, the model ends in another collinear order, 0.47 meV per spin below this order. That gain is 38.3% of the cooled state's energy. In that state the Ce–Ce pairs at 4.04 Å that are parallel in this order have a mean cosine of −1.00, and the Ce–Ce pairs at 5.71 Å that are parallel in this order have a mean cosine of −1.00.", "In a classical Monte Carlo (UppASD) the cooled state orders at 6.6 K, against 9.5 K in mean field. That state isn't the collinear order that was calculated. Couplings from small turns may not hold so far from the calculated order, so they suggest only that turning some spins would lower it. Moments this small change their size as they turn, which the model leaves out, so the temperatures may be wrong by a factor of two or more. The Curie–Weiss temperature is +5.9 K.", "The remaining notes are on the crystal's structure and ground state.", "Learned potentials relaxed some other structures of this formula and put them higher, and DFT didn't calculate them, so one may still be lower.", "The magnetic order is undecided, since the lowest states are too close to rank with confidence."]}, "run_times": {"this_property": ["r²SCAN single point (9 atoms, 112 k-points, spin-polarised, light settings): 77 s on 4 vCPUs (AMD EPYC).", "r²SCAN single point with exchange couplings (9 atoms, 588 k-points, spin-polarised): 19 min on 16 vCPUs (AMD EPYC).", "UppASD, classical Heisenberg Monte Carlo temperature scan with the model's ground state (3 spins and 255 couplings per cell, supercells of some thousands of spins): 49 s on 16 vCPUs (AMD EPYC).", "Together these used 5.5 vCPU-hours."]}}